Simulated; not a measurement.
{"formula": "MgAlBO4", "space_group": "Pnma", "property": "band gap", "method": {"name": "HSE06, without phonons or spin–orbit coupling, but for the values that name the coupling", "program": "dft"}, "notes": ["HSE06's band edges were sought on its k-mesh, at points where the ground state's bands lie at or near their edges, and where its own levels pointed to a narrower gap. So a place that symmetry doesn't fix is usually taken from those bands, and is only rough.", "Coordinates of k are in the reciprocal axes of the conventional cell."], "structure": {"cell": {"a": 9.867, "b": 5.673, "c": 4.325}, "sites": [["Mg", "4c", 0.2243, 0.25, 0.4859], ["Al", "4a", 0, 0, 0], ["B", "4c", 0.4127, 0.25, 0.9086], ["O", "4c", 0.056, 0.25, 0.7561], ["O", "4c", 0.4193, 0.25, 0.2405], ["O", "8d", 0.1489, 0.5386, 0.2649]], "relaxed_in": "r²SCAN", "starting_structure": "a measured one from the Crystallography Open Database"}, "values": {"band_gap_eV": 8.26, "gap_type": "indirect", "valence_top_at": "near k = (0, 0, 0.43)", "conduction_bottom_at": "Γ", "least_direct_gap_eV": 8.38, "least_direct_gap_at": "Γ", "band_gap_with_spin_orbit_eV": 8.26}, "ground_state": {"method": "r²SCAN", "program": "dft", "energy_above_hull_meV_per_atom": 0, "band_gap_eV": 7.16, "magnetic_order": "none"}, "notes_on_the_results": {"notes": ["Spin–orbit coupling doesn't change the gap in r²SCAN on this structure, and so is taken not to change HSE06's."], "on_the_method": {"known_error": "In our tests on 19 crystals other than halides to which it gave over 6 eV, HSE06 missed the measured gap, mostly an edge of absorption, by 0.65 eV on average, and was usually too narrow."}}, "run_times": {"this_property": ["HSE06 single point with band energies (28 atoms, 30 k-points, bands at 3 k-points): 62 s on 16 vCPUs (AMD EPYC).", "r²SCAN+SOC single point with band energies (28 atoms, 40 k-points, with a search for the band edges): 7.5 min on 16 vCPUs (AMD EPYC).", "Together these used 2.3 vCPU-hours.", "Of these, the runs added for a study of the band edges with spin–orbit coupling used 2.0 vCPU-hours."]}}